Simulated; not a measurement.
{"formula": "BaNiF4", "space_group": "Cmc2_1", "property": "phonon spectrum", "method": {"name": "harmonic phonons by finite displacements in r²SCAN+U", "program": "The DFT code for the forces and phonopy 4.13 for the interpolation, with our own scripts for the force constants and sums", "known_error": "In our tests of r²SCAN on magnetic insulators, mostly with a U, the highest optical frequency at Γ, without any longitudinal shift, was typically 1% from the measured one and at worst 35% (17 crystals), and the entropy, which lacks the spins' part, up to 22% too low (4)."}, "notes": ["The force constants are from frozen waves at 12 distinct wavevectors, on a superlattice that is at least 11 Å across.", "Its magnetic state has less symmetry than its space group, as has any distortion that comes with it, which can split modes, and where it makes two kinds of one named point, the softer is listed.", "The LO–TO splitting is from Born charges and ε∞ found by perturbation theory with PBEsol+U, on the crystal as relaxed in PBEsol+U, with a U of 6.2 eV on Ni, so the longitudinal modes and the highest frequency are less sure than the rest.", "The optical frequencies at Γ are without the shift of the longitudinal modes.", "The sums over the modes are given whether or not the crystal survives to each temperature, and leave out anharmonicity, thermal expansion and the spins' part.", "An instability between the calculated wavevectors could be missed, as could a weak one to a uniform strain.", "The Debye temperature is that of a Debye spectrum with the same mean frequency, and can lie far from the usual one, which rests on the sound waves.", "The dispersion's lines are in the reciprocal axes of the conventional cell, and run from Γ up to the wave that doubles the primitive cell. A point with * is interpolated, which is least sure for the lowest branches, and can make a real mode imaginary. At ζ = 0 the longitudinal modes have their shift for that direction. The moments make some equivalent directions unlike. Each line is only one of those, and its indices don't say which.", "Wavevectors q are in the reciprocal axes of the conventional cell. After ≡ comes the shortest equivalent one.", "The remaining notes are on the crystal's structure and ground state.", "In our tests on five chlorides and bromides, the gap in r²SCAN with a U was up to 1.5 eV too narrow. We have tested no fluoride, whose gap may be several eV too narrow.", "r²SCAN+U can choose the wrong magnetic order, or give one to a crystal that really has none."], "values": {"has_imaginary_modes": false, "highest_frequency_cm-1": 522, "optical_frequencies_at_gamma_cm-1": [53, 77, 81, 96, 100, 119, 143, 146, 156, 170, 187, 198, 201, 202, 203, 212, 230, 230, 249, 257, 261, 268, 268, 297, 326, 333, 342, 349, 404, 430, 454, 462, 503], "highest_longitudinal_frequency_at_gamma_cm-1": 522, "frequencies_at_zone_boundary_cm-1": {"q = (1/2, 1/2, 1/2)": [27, 27, 80, 80, 106, 106, 116, 116, 132, 132, 159, 159, 174, 174, 197, 197, 211, 211, 235, 235, 254, 254, 272, 272, 282, 282, 303, 303, 336, 336, 396, 396, 432, 432, 497, 497], "q = (1, 0, 0) ≡ (0, 1, 0)": [40, 52, 53, 56, 73, 84, 98, 102, 122, 141, 150, 155, 173, 179, 201, 205, 205, 207, 219, 221, 234, 250, 262, 268, 268, 268, 303, 331, 332, 343, 372, 391, 456, 458, 473, 522], "q = (1/2, 1/2, 0)": [40, 48, 77, 89, 101, 111, 121, 121, 131, 134, 141, 160, 166, 187, 190, 202, 212, 217, 225, 241, 246, 251, 256, 260, 280, 283, 307, 311, 345, 353, 368, 400, 432, 459, 466, 511], "q = (0, 0, 1/2)": [56, 56, 74, 74, 87, 87, 105, 105, 118, 118, 143, 143, 182, 182, 200, 200, 217, 217, 222, 222, 226, 226, 269, 269, 270, 270, 322, 322, 339, 339, 398, 398, 444, 444, 501, 501], "q = (1, 0, 1/2) ≡ (0, 1, 1/2)": [57, 57, 77, 77, 84, 84, 113, 113, 115, 115, 151, 151, 178, 178, 201, 201, 218, 218, 222, 222, 228, 228, 267, 267, 269, 269, 314, 314, 338, 338, 408, 408, 438, 438, 499, 499]}, "dispersion_cm-1": {"(ζ, 0, 0)": {"ζ = 0": [0, 0, 0, 53, 77, 81, 96, 100, 127, 143, 146, 156, 170, 187, 199, 201, 202, 203, 212, 230, 249, 257, 261, 261, 268, 297, 315, 326, 333, 349, 404, 422, 430, 454, 462, 503], "ζ = 1/2*": [39, 49, 77, 87, 107, 110, 117, 120, 130, 136, 142, 157, 170, 186, 189, 201, 209, 218, 230, 239, 242, 253, 256, 260, 279, 286, 299, 321, 336, 359, 369, 400, 431, 459, 466, 511], "ζ = 1": [40, 52, 53, 56, 73, 84, 98, 102, 122, 141, 150, 155, 173, 179, 201, 205, 205, 207, 219, 221, 234, 250, 262, 268, 268, 268, 303, 331, 332, 343, 372, 391, 456, 458, 473, 522]}, "(0, ζ, 0)": {"ζ = 0": [0, 0, 0, 75, 77, 81, 96, 119, 123, 143, 146, 163, 170, 188, 198, 201, 202, 203, 212, 230, 230, 255, 261, 268, 268, 272, 297, 333, 340, 342, 349, 416, 454, 462, 463, 522], "ζ = 1/2*": [23, 28, 44, 68, 73, 81, 96, 117, 121, 141, 147, 159, 173, 182, 201, 202, 203, 207, 213, 227, 232, 250, 263, 268, 268, 270, 300, 332, 335, 343, 359, 405, 455, 459, 469, 522], "ζ = 1": [40, 52, 53, 56, 73, 84, 98, 102, 122, 141, 150, 155, 173, 179, 201, 205, 205, 207, 219, 221, 234, 250, 262, 268, 268, 268, 303, 331, 332, 343, 372, 391, 456, 458, 473, 522]}, "(0, 0, ζ)": {"ζ = 0": [0, 0, 0, 53, 81, 82, 98, 100, 119, 143, 156, 158, 187, 189, 198, 201, 202, 205, 212, 230, 233, 249, 257, 268, 268, 271, 323, 326, 333, 342, 367, 404, 430, 460, 503, 510], "ζ = 1/4*": [31, 42, 57, 66, 74, 83, 102, 109, 118, 132, 144, 156, 185, 185, 199, 201, 207, 208, 215, 228, 232, 238, 264, 269, 269, 272, 322, 323, 335, 341, 378, 406, 435, 454, 501, 507], "ζ = 1/2": [56, 56, 74, 74, 87, 87, 105, 105, 118, 118, 143, 143, 182, 182, 200, 200, 217, 217, 222, 222, 226, 226, 269, 269, 270, 270, 322, 322, 339, 339, 398, 398, 444, 444, 501, 501]}}, "density_of_states": {"bin_width_cm-1": 40, "percent_of_modes": [2, 9, 11, 11, 9, 15, 13, 7, 6, 3, 5, 4, 5, 0]}, "mean_frequency_cm-1": 233, "mean_frequency_by_element_cm-1": {"Ba": 99, "Ni": 234, "F": 266}, "debye_temperature_of_the_mean_frequency_K": 446, "widest_gap_cm-1": 0, "zero_point_energy_meV_per_atom": 43.3, "vibrational_free_energy_meV_per_atom": {"50 K": 43, "100 K": 40, "200 K": 25, "298 K": 1, "600 K": -115, "1000 K": -326}, "vibrational_entropy_J_per_K_mol_atoms": {"50 K": 2.8, "100 K": 8.6, "200 K": 19.6, "298 K": 27.9, "600 K": 44.2, "1000 K": 56.7}, "isochoric_heat_capacity_J_per_K_mol_atoms": {"50 K": 5.1, "100 K": 12.1, "200 K": 19.4, "298 K": 22.0, "600 K": 24.1, "1000 K": 24.6}, "isochoric_specific_heat_at_298_K_J_per_g_K": 0.486, "mean_on_site_force_constant_N_per_m": {"Ba": 107, "Ni": 236, "F": 94}, "rms_displacement_along_one_axis_at_298_K_Å": {"Ba": 0.112, "Ni": 0.083, "F": 0.12}, "rms_displacement_along_one_axis_at_0_K_Å": {"Ba": 0.041, "Ni": 0.041, "F": 0.066}, "rms_displacement_by_axis_at_298_K_Å": {"Ba": {"a": 0.08, "b": 0.137, "c": 0.112}, "Ni": {"a": 0.081, "b": 0.085, "c": 0.081}, "F": {"a": 0.113, "b": 0.13, "c": 0.117}}}, "structure": {"cell": {"a": 4.171, "b": 14.468, "c": 5.801}, "sites": [["Ba", "4a", 0, 0.1453, 0], ["Ni", "4a", 0, 0.4117, 0.0376], ["F", "4a", 0, 0.0803, 0.542], ["F", "4a", 0, 0.3014, 0.2375], ["F", "4a", 0, 0.3318, 0.7663], ["F", "4a", 0, 0.4739, 0.3517]], "relaxed_in": "r²SCAN+U (U = 2.4 eV on Ni)", "starting_structure": "a measured one from the Crystallography Open Database"}, "ground_state": {"method": "r²SCAN+U", "program": "dft", "energy_above_hull_meV_per_atom": 2, "magnetic_order": "antiferromagnetic"}, "notes_on_the_results": {"notes": ["The zone's boundary is listed only where a wave doubles the cell. The softest mode there has 77% of its kinetic energy on Ba and 22% on F.", "The spectrum has no gap wider than 6 cm⁻¹.", "The forces are those of its calculated antiferromagnetic order at 0 K."]}, "run_times": {"this_property": ["r²SCAN+U single point, 235 runs (spin-polarised): from 10 s (24 atoms, 32 k-points) to 82 s (48 atoms, 16 k-points) on 16 vCPUs, summing to 1.7 h.", "PBEsol+U single point (24 atoms, 24 k-points, spin-polarised): 18 s on 4 vCPUs (AMD EPYC).", "PBEsol+U single point (24 atoms, 120 k-points, spin-polarised): 31 s on 16 vCPUs (Intel Xeon).", "PBEsol+U relaxation (24 atoms, 24 k-points, spin-polarised, 5 steps): 10 s on 16 vCPUs (Intel Xeon).", "PBEsol+U single point with band energies, 2 runs (24 atoms, 120 k-points, spin-polarised): 31 s (bands at 21 k-points) and 41 s (bands at 84 k-points) on 16 vCPUs (AMD EPYC).", "PBEsol+U DFPT permittivity and Born charges with their ground state (24 atoms, 24 k-points, spin-polarised): 7.3 min on 16 vCPUs (Intel Xeon).", "phonopy, phonon spectrum and thermal properties from given force constants (12 atoms): 7 s on 4 vCPUs (Intel Xeon).", "phonopy, phonon density of states from given force constants (12 atoms): 3 s on 4 vCPUs (Intel Xeon).", "phonopy, phonon dispersion from given force constants (12 atoms): 1 s on 4 vCPUs (Intel Xeon).", "Together these used 30 vCPU-hours."]}}